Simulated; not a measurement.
{"formula": "RuOF2", "space_group": "P2_1/c", "property": "magnetic ordering temperature, exchange couplings and magnons", "method": {"name": "r²SCAN fit to collinear orders' energies, with a classical Monte Carlo", "program": "The DFT code and UppASD 6.0.2", "known_error": "On insulators in our tests, it came within a quarter of the measured ordering temperature for 8 of 17, and was mostly too high."}, "notes": ["These values belong to the calculated collinear order, which may well not be the real one, and another order would have others.", "The model leaves out anisotropy, which can hold a collinear order against a small gain.", "The Curie–Weiss temperature is much rougher than an ordering temperature, and can have the wrong sign where couplings compete.", "A coupling's neighbours are the number of such pairs that an atom of its first site has, on average.", "With the same couplings, quantum spins S would have mean-field and Curie–Weiss temperatures (S + 1)/S times as large as these classical ones.", "The remaining notes are on the crystal's structure and ground state.", "r²SCAN can choose the wrong magnetic order, or give one to a crystal that really has none."], "caution": "Some of these results are doubtful; see the notes after them.", "structure": {"cell": {"a": 5.285, "b": 4.674, "c": 9.688, "beta": 120.58}, "sites": [["Ru", "4e", 0.1532, 0.0146, 0.394], ["O", "4e", 0.1467, 0.2164, 0.7599], ["F", "4e", 0.1514, 0.7183, 0.0752], ["F", "4e", 0.4875, 0.7115, 0.9123]], "relaxed_in": "r²SCAN", "starting_structure": "a calculated one from the Alexandria database"}, "values": {"neel_temperature_K": null, "mean_field_temperature_K": null, "curie_weiss_temperature_K": -181, "model_keeps_the_order": false, "magnon_bandwidth_meV": null, "mean_spins_with_what_they_induce_μB": {"Ru": 1.1}, "chief_couplings": [{"pair": "Ru–Ru", "distance_Å": 3.16, "neighbours": 1, "spins": "parallel", "J_meV": -2.8}, {"pair": "Ru–Ru", "distance_Å": 3.2, "neighbours": 1, "spins": "opposed", "J_meV": -3.9}, {"pair": "Ru–Ru", "distance_Å": 3.36, "neighbours": 2, "spins": "opposed", "J_meV": -35.8}, {"pair": "Ru–Ru", "distance_Å": 4.67, "neighbours": 2, "spins": "parallel", "J_meV": 17.1}, {"pair": "Ru–Ru", "distance_Å": 5.44, "neighbours": 2, "spins": "parallel", "J_meV": -1.3}]}, "ground_state": {"method": "r²SCAN", "program": "dft", "energy_above_hull_meV_per_atom": 55, "magnetic_order": "antiferromagnetic"}, "notes_on_the_results": {"notes": ["The couplings are from the energies of collinear orders, with the relaxed crystal held. 24 runs were made, in cells of up to 64 atoms, of which 2 are left out, for moments that changed their sizes or directions. The k-meshes have 24 to 48 points.", "They are fitted to E = −Σ J e·e over pairs of unit vectors, so a positive J favours parallel spins. There are 7 couplings, out to 5.4 Å, which take in those of longer bonds. Of the couplings, 2 are too small to tell from none, and taken as none. The fit misses the energies by 1.2 meV per spin, where those energies span 80 meV per spin. So large a misfit could hide weak couplings that matter, so the results are rough. One of the orders lies 4.0 meV per spin below the calculated order.", "All of one atom's couplings add up to: Ru +104 meV. In such a sum each counts as positive where it favours this order. In the model, parallel spins lie 76 meV per spin above this order, with the structure held.", "Cooled in UppASD, the model ends in another collinear order, 2.8 meV per spin below this order. That gain is 5.1% of the cooled state's energy. In that state the Ru–Ru pairs at 3.16 Å that are parallel in this order have a mean cosine of −1.00.", "In a classical Monte Carlo (UppASD) the cooled state orders at 137 K, against 425 K in mean field. Since that state isn't the collinear order that was calculated, neither of its temperatures is given as a value. In one direction its order has next to no stiffness, since its layers or chains are hardly coupled or since couplings cancel, and a lone layer or chain of such spins never quite orders. So the Monte Carlo's figure is only an estimate: the temperature at which the order spreads across the finite sample that was simulated, or across one of its layers. Whether and where the real crystal orders would depend on its anisotropy and on quantum fluctuations, which are left out.", "The remaining notes are on the crystal's structure and ground state.", "The crystal's relaxation began in space group Pnna with 16 atoms in the primitive cell, and didn't keep that symmetry.", "Another structure of this formula, one from OQMD in space group Immm, lies 34 meV per atom below the crystal.", "Against the structure on which the magnetic orders were first compared, the lowest one's relaxation strains the crystal by up to 2.6% and shifts atoms by up to 0.19 Å.", "Without a U, the gap in r²SCAN of a compound with moments on an open d shell can be several times too narrow.", "The ground state leaves out spin–orbit coupling, which is strong on Ru, and can change or remove the moments, and with them the order and any gap."]}, "run_times": {"this_property": ["r²SCAN single point, 30 runs (spin-polarised): from 12 s (32 atoms, 48 k-points) to 46 s (64 atoms, 3×3×3 k-mesh) on 16 vCPUs (AMD EPYC), summing to 12 min.", "UppASD, classical Heisenberg Monte Carlo temperature scan with the model's ground state (8 spins and 32 couplings per cell, supercells of some thousands of spins): 56 s on 16 vCPUs (AMD EPYC).", "Together these used 3.6 vCPU-hours."]}}